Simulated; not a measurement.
{"formula": "Ti4GeSi7", "space_group": "P-1", "property": "dilute substitutional solute", "of": {"solute": "As"}, "method": {"name": "r²SCAN supercell, relaxed in a fixed cell and corrected for its strain", "program": "dft", "known_error": "In pure non-magnetic metals, plain r²SCAN missed 22 measured heats of solution by 0.13 eV on average and up to 0.5, 32 changes of volume by 0.6 Å³ and up to 3.8, with transition metals' the worst, and 18 bindings with a vacancy by 0.07 eV and up to 0.2, and all three heats at saturation were 0.3 to 0.7 eV too high; no compound was checked."}, "notes": ["One atom of As took the place of one of Ge or Si or Ti in a supercell of 96 atoms that repeats every 11.2 Å, and the atoms were relaxed in the fixed cell. Each of 12 unlike sites was calculated.", "No site between the atoms was calculated. Each relaxation kept its starting symmetry, so a lower form with less would have been missed. Zero-point motion and the entropy of vibrations are left out.", "An element's sites are numbered in the order in which the structure lists them."], "values": {"replaces": "Ge", "heat_of_solution_from_its_element_eV": 0.19, "chemical_potential_of_the_replaced_atom_for_that_heat_from_its_element_eV": 0.0, "heat_of_solution_at_saturation_eV": 0.76, "change_of_volume_Å3_per_solute_atom": 0.4}, "structure": {"cell": {"a": 7.152, "b": 7.91, "c": 7.931, "alpha": 89.77, "beta": 63.2, "gamma": 63.12}, "sites": [["Ti", "2i", 0.0044, 0.2903, 0.4467], ["Ti", "2i", 0.2472, 0.7085, 0.0511], ["Ti", "2i", 0.2579, 0.29, 0.9482], ["Ti", "2i", 0.4922, 0.7085, 0.553], ["Ge", "2i", 0.0746, 0.3806, 0.7202], ["Si", "2i", 0.062, 0.9993, 0.6249], ["Si", "2i", 0.175, 0.6223, 0.7817], ["Si", "2i", 0.1875, -0.0003, 0.8752], ["Si", "2i", 0.3129, 0.9994, 0.1247], ["Si", "2i", 0.3279, 0.3776, 0.2205], ["Si", "2i", 0.4295, 0.6127, 0.2782], ["Si", "2i", 0.4366, 0.0002, 0.3748]], "relaxed_in": "r²SCAN", "starting_structure": "an ordered model of a disordered alloy, made by putting other elements into a structure from the Materials Project or the Crystallography Open Database and relaxing it with the learned potential PET-OMat"}, "ground_state": {"method": "r²SCAN", "program": "dft", "energy_above_hull_meV_per_atom": 21, "magnetic_order": "none"}, "notes_on_the_results": {"notes": ["Its heat of solution on Ge is 0.19 eV, counted from black As (space group Cmce, not its usual form). That is for the growth of the host that favours the solute most, with a chemical potential, counted from the element at 0 K, of 0.00 eV for Ge, in equilibrium with solid TiSi₂ from the Materials Project and solid TiSi from the Materials Project. It would be 0.35 eV on Si6, 0.38 eV on Si7, 0.39 eV on Si2, 0.39 eV on Si1, 0.39 eV on Si5, 0.41 eV on Si3, 0.41 eV on Si4, 3.32 eV on Ti3, 3.33 eV on Ti1, 3.35 eV on Ti4 and 3.38 eV on Ti2, in the growth that favours each. At saturation the heat on Ge is 0.76 eV, with chemical potentials, counted from the elements at 0 K, of −0.58 eV for As and 0.00 eV for Ge, in equilibrium with elemental Ge, solid TiSi₂ from the Materials Project and solid TiAs from the Materials Project. The higher that is, the less dissolves. The host lies 21 meV per atom above its competing phases, which set the chemical potentials. Its own atoms' are on average that much higher, and one element's may be several times that, which would shift the heats.", "Relaxing moves the nearest atoms: 2 Si by 0.08 Å outwards on average; 6 Ti by 0.01 Å inwards on average. By the cell's stress and the host's bulk modulus, each atom of As would swell the crystal by 0.4 Å³, or 3% of a mean atom's volume. No moment was put on the solute."]}, "run_times": {"this_property": ["Choice of a supercell: 2 s on 16 vCPUs (AMD EPYC).", "r²SCAN single point, 27 runs: from 39 s (24 atoms, 400 k-points) to 6.2 min (96 atoms, 100 k-points) on 16 vCPUs (AMD EPYC), summing to 86 min.", "r²SCAN relaxation in a fixed cell, 24 runs (96 atoms, 12 k-points): from 61 s (4 steps) to 2.7 min (9 steps) on 16 vCPUs, summing to 34 min.", "Together these used 32 vCPU-hours.", "Its runs, timed or not, include those on the perfect crystal, but not any shared ones behind its elements' energies and its competing phases."]}}